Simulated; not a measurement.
{"formula": "Mo2BC", "space_group": "Cmcm", "property": "the elastic constants, and the bulk, shear and Young's moduli, in a hybrid", "method": {"name": "small strains in a hybrid, starting from the crystal as relaxed in HSEsol", "program": "dft", "run_in": "HSEsol", "as_run": ["The DFT code strained the relaxed crystal in HSEsol. Its stresses are corrected for a coarse k-mesh by runs of r²SCAN. r²SCAN has next to no gap there, so a second coarse mesh checks that correction."], "in_general": "The crystal is strained slightly along each independent direction, in the hybrid that relaxed it and its own magnetic order. Each cell's atoms are relaxed on a coarse k-mesh, and r²SCAN's change of stress on a fine one corrects for that, except in a magnetic or correlated insulator, or where a strain nearly closes r²SCAN's gap. The moduli are Hill's means at 0 K. The DFT code relaxes the crystal and each strained cell's atoms, and gives the stresses. Our own scripts combine them and fit the constants.", "caveats": ["Those differ slightly, which adds to the error of any difference between the runs, and can by itself fail a check."]}, "structure": {"cell": {"a": 3.063, "b": 17.234, "c": 3.03}, "sites": [["Mo", "4c", 0, 0.072, 0.25], ["Mo", "4c", 0, 0.3151, 0.25], ["B", "4c", 0, 0.4713, 0.25], ["C", "4c", 0, 0.1913, 0.25]], "relaxed_in": "HSEsol", "starting_structure": "a calculated one from the Materials Project"}, "values": {"bulk_modulus_in_GPa": 370, "shear_modulus_in_GPa": 223, "Young's_modulus_in_GPa": 557}, "notes_on_the_results": {"notes": ["The DFT code strained the relaxed crystal in HSEsol. Its stresses are corrected for a coarse k-mesh by runs of r²SCAN. r²SCAN has next to no gap there, so a second coarse mesh checks that correction.", "Elastic constants in GPa (atoms relaxed under strains of about 2%, x along a and y in the plane of a and b): C₁₁ = 626, C₁₂ = 232, C₁₃ = 243, C₂₂ = 649, C₂₃ = 222, C₃₃ = 658, C₄₄ = 201, C₅₅ = 304, C₆₆ = 212.", "A polycrystal, by Hill's mean: bulk modulus 370 GPa, shear modulus 223 GPa, Young's modulus 557 GPa, Poisson's ratio 0.25.", "With 243 k-points on the coarse mesh in place of 160, the bulk and shear moduli are 370 and 222 GPa, and single strains' stiffnesses move by up to 2%.", "Held at HSEsol's lattice and not its own, and with its atoms relaxed, r²SCAN gives a bulk modulus of 383 GPa and a shear modulus of 216 GPa."], "on_the_method": {"caveats": ["With 243 k-points on the coarse mesh in place of 160, the bulk and shear moduli are 370 and 222 GPa, and single strains' stiffnesses move by up to 2%."]}}, "run_times": {"this_calculation": ["r²SCAN relaxation in a fixed cell for the elastic constants, 7 runs (8 atoms, 22×22×22 k-mesh): from 71 s (4 steps) to 10 min (5 steps) on 16 vCPUs, summing to 30 min.", "HSEsol relaxation in a fixed cell for the elastic constants, 6 runs (8 atoms, 160 k-points): from 2.4 min (6 steps) to 6.2 min (5 steps) on 16 vCPUs, summing to 20 min.", "r²SCAN single point for the elastic constants, 12 runs (8 atoms): from 6 s (160 k-points) to 10 s (243 k-points) on 4 vCPUs (AMD EPYC), summing to 88 s.", "r²SCAN single point for the elastic constants, 6 runs (8 atoms, 22×22×22 k-mesh): 31 s to 2.3 min each on 16 vCPUs, summing to 5.5 min.", "HSEsol single point for the elastic constants, 6 runs (8 atoms, 243 k-points): 40 s to 3.1 min each on 16 vCPUs, summing to 8.8 min.", "Together these used 17 vCPU-hours."]}}